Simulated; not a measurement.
{"material": "amorphous Lu₀.₈Hf₀.₂O₁.₆ on GaN", "family": "amorphous insulators on GaN and silicon carbide", "design": {"channel": "GaN", "host": "Lu", "guest": "Hf", "share": 0.2, "nitrogen": 0}, "what": "one cell of amorphous Lu₀.₈Hf₀.₂O₁.₆", "formula": "Hf8Lu32O64", "method": "Quenched from the melt with the learned potential PET-MAD, which also gave the vibrations, and relaxed with its cell in r²SCAN (our DFT code). The gap with vibrations is from one snapshot, so its difference from the gap at rest is noisy. A gap is at Γ. It passes over one filled level for every 20 anions, and up to as many empty ones that are spread over fewer than ten atoms. The optical permittivity is from r²SCAN in VASP.", "check_against_measurements": {"summary": "Barriers for holes were compared with 18 photoemission values from three groups, mostly of simple oxides on GaN. A change of insulator within one group's values was 0.63 eV off, against 1.03 eV for predicting no change, but among the metal oxides alone it was hardly better than predicting no change. Barriers for electrons failed the same check (1.6 eV off, no better than no change), and oxynitrides, the interface's own dipole and the other properties are unchecked.", "properties": {"barrier for holes": {"bar": "missed, with an error in a change of 0.63 eV, where 0.5 was allowed and predicting no change gives 1.03", "least_change_taken_as_resolved": "0.65 eV"}}, "failed": {"barrier for electrons": "an error in a change of 1.63 eV, against a bar of 0.50 and 1.60 for predicting no change"}}, "caveats": ["The hybrid's gaps of these glasses can miss those of real films by about 2 eV either way. Silica's is 9.9 eV against a measured 8.9 (Afanas'ev and Stesmans, 2000), and MgO's barriers on GaN are 2.3 eV for holes and 0.1 for electrons, against a measured 1.2 and 2.8 (Supardan and colleagues, 2019)."], "caution": "Some of these results are doubtful; see the notes after them.", "quench_ps": 14.1, "partly_crystallised": false, "density_g_cm3": 9.232, "optical_permittivity_zz": 3.718, "gap_ev": {"r2scan": 3.929, "hse06": 5.096, "dielectric_dependent_pbe0": 6.006, "dielectric_dependent_pbe0_with_vibrations": 5.836}, "cations": {"Hf": {"anions_around": 6.125, "median_bond_angstrom": 2.088}, "Lu": {"anions_around": 6.312, "median_bond_angstrom": 2.229}}, "largest_force_left_ev_angstrom": 0.059, "structure_from_learned_potential": {"lattice_angstrom": [[11.291, 0.0, 0.0], [0.0, 11.291, 0.0], [0.0, 0.0, 11.291]], "sites_fractional": [["O", 0.3842, 0.151, 0.3383], ["Lu", 0.1022, 0.3357, 0.0896], ["Lu", 0.3786, 0.1343, 0.52], ["Lu", 0.0594, 0.5962, 0.6335], ["O", 0.5326, 0.037, 0.7225], ["O", 0.1391, 0.2337, 0.5403], ["O", 0.225, 0.9865, 0.9251], ["Lu", 0.8622, 0.2016, 0.7718], ["Hf", 0.0921, 0.0853, 0.6189], ["Lu", 0.5692, 0.8769, 0.1151], ["O", 0.9935, 0.4287, 0.249], ["O", 0.4349, 0.4963, 0.2852], ["Lu", 0.7572, 0.1718, 0.4723], ["Lu", 0.5953, 0.9472, 0.5517], ["O", 0.7235, 0.2694, 0.6379], ["O", 0.3277, 0.6218, 0.7403], ["O", 0.5484, 0.381, 0.8073], ["O", 0.4691, 0.2741, 0.133], ["Lu", 0.8889, 0.922, 0.6198], ["O", 0.8679, 0.5986, 0.6963], ["Lu", 0.914, 0.5622, 0.8931], ["Hf", 0.5582, 0.2223, 0.7127], ["O", 0.411, 0.9372, 0.506], ["O", 0.4494, 0.7296, 0.2895], ["O", 0.727, 0.7921, 0.2016], ["Lu", 0.8045, 0.3754, 0.2561], ["O", 0.2622, 0.7267, 0.9565], ["Lu", 0.3407, 0.7622, 0.5961], ["O", 0.9076, 0.1145, 0.613], ["Lu", 0.8181, 0.4321, 0.6051], ["O", 0.7301, 0.5483, 0.9396], ["O", 0.4078, 0.2993, 0.6281], ["Lu", 0.2181, 0.8514, 0.0902], ["O", 0.7157, 0.2015, 0.2793], ["O", 0.7485, 0.849, 0.9856], ["O", 0.2669, 0.7826, 0.4213], ["O", 0.3444, 0.8548, 0.7574], ["Lu", 0.0645, 0.0658, 0.2679], ["O", 0.1326, 0.2392, 0.2791], ["O", 0.0546, 0.5008, 0.012], ["O", 0.8566, 0.3843, 0.8091], ["Lu", 0.038, 0.6059, 0.1956], ["Lu", 0.7965, 0.837, 0.3658], ["O", 0.2189, 0.3319, 0.92], ["Lu", 0.5704, 0.6035, 0.3881], ["O", 0.898, 0.6653, 0.073], ["Hf", 0.0674, 0.3587, 0.4141], ["O", 0.0367, 0.8852, 0.0101], ["O", 0.0563, 0.9855, 0.4713], ["Hf", 0.0522, 0.0512, 0.9218], ["O", 0.063, 0.1787, 0.7881], ["O", 0.1842, 0.9263, 0.2717], ["Lu", 0.4418, 0.7168, 0.8762], ["O", 0.1486, 0.7695, 0.6116], ["O", 0.1613, 0.456, 0.7181], ["O", 0.973, 0.7841, 0.2668], ["O", 0.4169, 0.6045, 0.5123], ["O", 0.0635, 0.6565, 0.8192], ["O", 0.5298, 0.6959, 0.0543], ["Lu", 0.3992, 0.3351, 0.9729], ["O", 0.6404, 0.0549, 0.0768], ["O", 0.9924, 0.4492, 0.545], ["O", 0.8068, 0.3168, 0.0742], ["O", 0.0343, 0.9505, 0.75], ["O", 0.5015, 0.9128, 0.924], ["Lu", 0.2865, 0.5982, 0.3713], ["Lu", 0.8085, 0.1305, 0.0974], ["Lu", 0.7113, 0.6909, 0.645], ["Lu", 0.6748, 0.9828, 0.8715], ["O", 0.2645, 0.0797, 0.6772], ["O", 0.8701, 0.3133, 0.4244], ["Hf", 0.382, 0.8913, 0.3231], ["Lu", 0.7027, 0.3704, 0.9199], ["O", 0.5536, 0.9545, 0.3054], ["Hf", 0.087, 0.8026, 0.4165], ["O", 0.7687, 0.9842, 0.4758], ["Lu", 0.2296, 0.2864, 0.7347], ["O", 0.5565, 0.6688, 0.7356], ["O", 0.5701, 0.1401, 0.5254], ["O", 0.231, 0.4213, 0.4066], ["Hf", 0.8836, 0.8428, 0.0989], ["Lu", 0.3369, 0.328, 0.2742], ["O", 0.7019, 0.5309, 0.2591], ["Lu", 0.7029, 0.6327, 0.099], ["O", 0.2653, 0.4192, 0.1295], ["O", 0.218, 0.6726, 0.189], ["O", 0.0942, 0.6241, 0.4016], ["O", 0.7265, 0.8844, 0.7031], ["O", 0.6833, 0.1818, 0.8486], ["O", 0.4085, 0.1905, 0.846], ["Lu", 0.4694, 0.5094, 0.6713], ["O", 0.3832, 0.9218, 0.1447], ["O", 0.0428, 0.1438, 0.0748], ["O", 0.6534, 0.765, 0.4765], ["Lu", 0.1604, 0.8136, 0.8058], ["Lu", 0.5469, 0.1334, 0.2297], ["Hf", 0.3814, 0.0138, 0.8301], ["O", 0.6564, 0.5237, 0.5542], ["O", 0.9197, 0.7793, 0.5052], ["O", 0.3972, 0.5233, 0.9504], ["Lu", 0.3819, 0.5928, 0.1265], ["O", 0.8896, 0.9964, 0.2087], ["O", 0.8698, 0.066, 0.9168], ["Lu", 0.2079, 0.5362, 0.8849]]}, "structure_after_r2scan": {"lattice_angstrom": [[11.101, 0.053, 0.032], [0.053, 11.845, 0.165], [0.032, 0.165, 11.014]], "sites_fractional": [["O", 0.3733, 0.1594, 0.3383], ["Lu", 0.0706, 0.3294, 0.0638], ["Lu", 0.3973, 0.1257, 0.5214], ["Lu", 0.0586, 0.59, 0.6259], ["O", 0.5274, 0.0619, 0.6973], ["O", 0.1442, 0.2397, 0.5457], ["O", 0.232, 0.9936, 0.936], ["Lu", 0.8634, 0.2087, 0.7729], ["Hf", 0.0965, 0.0906, 0.6139], ["Lu", 0.576, 0.8865, 0.1127], ["O", 0.9889, 0.4234, 0.2481], ["O", 0.4228, 0.5066, 0.283], ["Lu", 0.7815, 0.1766, 0.4618], ["Lu", 0.6054, 0.9521, 0.5268], ["O", 0.717, 0.2648, 0.6342], ["O", 0.3442, 0.642, 0.7596], ["O", 0.55, 0.39, 0.8065], ["O", 0.4971, 0.2845, 0.1443], ["Lu", 0.897, 0.9312, 0.6146], ["O", 0.8682, 0.594, 0.6972], ["Lu", 0.913, 0.5555, 0.8934], ["Hf", 0.5545, 0.2378, 0.7247], ["O", 0.4117, 0.9292, 0.5036], ["O", 0.4654, 0.7319, 0.2827], ["O", 0.7305, 0.7908, 0.1941], ["Lu", 0.7989, 0.378, 0.2479], ["O", 0.2739, 0.7287, 0.9683], ["Lu", 0.3438, 0.7645, 0.5977], ["O", 0.91, 0.1183, 0.6134], ["Lu", 0.8033, 0.4331, 0.6111], ["O", 0.7303, 0.5331, 0.955], ["O", 0.4142, 0.2862, 0.6152], ["Lu", 0.2123, 0.8508, 0.093], ["O", 0.7364, 0.2028, 0.267], ["O", 0.7525, 0.8612, 0.9728], ["O", 0.2717, 0.7657, 0.4183], ["O", 0.3363, 0.8689, 0.7552], ["Lu", 0.0527, 0.0541, 0.2731], ["O", 0.9878, 0.1951, 0.3599], ["O", 0.0608, 0.5059, 0.0183], ["O", 0.8501, 0.3831, 0.8126], ["Lu", 0.034, 0.5979, 0.1969], ["Lu", 0.8056, 0.8409, 0.3572], ["O", 0.1988, 0.3463, 0.9039], ["Lu", 0.5701, 0.6094, 0.3896], ["O", 0.898, 0.6678, 0.0626], ["Hf", 0.0411, 0.3476, 0.4235], ["O", 0.0402, 0.8792, 0.9923], ["O", 0.0639, 0.9741, 0.4808], ["Hf", 0.057, 0.0498, 0.918], ["O", 0.067, 0.1777, 0.7884], ["O", 0.1833, 0.9155, 0.2783], ["Lu", 0.4512, 0.7548, 0.8712], ["O", 0.1491, 0.7642, 0.6138], ["O", 0.2051, 0.4749, 0.6935], ["O", 0.9777, 0.7747, 0.2642], ["O", 0.4158, 0.6041, 0.5189], ["O", 0.0679, 0.6486, 0.8175], ["O", 0.5357, 0.7098, 0.0413], ["Lu", 0.3732, 0.3167, 0.9965], ["O", 0.6456, 0.0555, 0.0855], ["O", 0.9931, 0.428, 0.5727], ["O", 0.8431, 0.3089, 0.0653], ["O", 0.0457, 0.9561, 0.7483], ["O", 0.5074, 0.9317, 0.9129], ["Lu", 0.2741, 0.5797, 0.3866], ["Lu", 0.8175, 0.1278, 0.1017], ["Lu", 0.7271, 0.705, 0.6367], ["Lu", 0.6817, 0.9952, 0.8612], ["O", 0.2695, 0.0844, 0.6736], ["O", 0.8325, 0.355, 0.434], ["Hf", 0.3841, 0.8776, 0.322], ["Lu", 0.6981, 0.3646, 0.9376], ["O", 0.5538, 0.951, 0.3044], ["Hf", 0.0915, 0.7986, 0.4209], ["O", 0.787, 0.9885, 0.4591], ["Lu", 0.232, 0.2999, 0.7158], ["O", 0.5702, 0.6886, 0.7387], ["O", 0.5869, 0.129, 0.4634], ["O", 0.2054, 0.4102, 0.3802], ["Hf", 0.886, 0.8377, 0.0868], ["Lu", 0.3524, 0.3313, 0.2804], ["O", 0.6949, 0.5312, 0.2546], ["Lu", 0.7019, 0.6368, 0.099], ["O", 0.2386, 0.3032, 0.1403], ["O", 0.2132, 0.6599, 0.2005], ["O", 0.0841, 0.623, 0.4238], ["O", 0.7258, 0.896, 0.6924], ["O", 0.6818, 0.1892, 0.8597], ["O", 0.4045, 0.1945, 0.8527], ["Lu", 0.4856, 0.5348, 0.6875], ["O", 0.3825, 0.9077, 0.1403], ["O", 0.0402, 0.1327, 0.0804], ["O", 0.6563, 0.77, 0.4661], ["Lu", 0.1539, 0.8077, 0.8086], ["Lu", 0.5579, 0.1331, 0.2519], ["Hf", 0.3761, 0.0252, 0.821], ["O", 0.6532, 0.5426, 0.5642], ["O", 0.9151, 0.7825, 0.5135], ["O", 0.3768, 0.4959, 0.9922], ["Lu", 0.3876, 0.6191, 0.1257], ["O", 0.8918, 0.9781, 0.2034], ["O", 0.8716, 0.0676, 0.9106], ["Lu", 0.219, 0.5381, 0.8805]]}, "notes_on_the_results": {"known_limit": "Against 12 measured cases on GaN and SiC, ten of this method's conduction edges were within about 0.8 eV, as often high as low. MgO's was about 3 eV too low, and that of an oxide of Al and Ti 1.5 eV too high. So a change in the barrier for electrons between insulators was no better than predicting none. "}, "run_times": ["r²SCAN and HSE06 on the channel's crystal in our DFT code (4 atoms): 11 s on 16 vCPUs (Intel Xeon).", "melt, quench and vibrations of the glass with PET-MAD, 6 runs (104 atoms): 2,492 to 2,646 s each on 4 vCPUs (AMD EPYC).", "r²SCAN relaxation of the glass in our DFT code, 6 runs (104 atoms): 141 to 782 s each on 16 vCPUs (AMD EPYC, Intel Xeon).", "levels of the glass in our DFT code, once with HSE06 and twice with dielectric-dependent PBE0, 6 runs (104 atoms): 577 to 1,160 s each on 16 vCPUs (AMD EPYC, Intel Xeon).", "melt and quench of the insulator on the channel with PET-MAD, 10 runs (281 atoms): 1,081 to 1,818 s each on 16 vCPUs (AMD EPYC).", "r²SCAN relaxation of the stack in our DFT code, 10 runs (371 atoms): 365 to 853 s each on 16 vCPUs (AMD EPYC, Intel Xeon)."]}